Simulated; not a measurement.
{"formula": "Cu2FeF9", "space_group": "P-3m1", "property": "electric field gradients and quadrupole couplings", "method": {"name": "r²SCAN+U (U = 3 eV on Cu and 2.5 eV on Fe)", "program": "dft", "known_error": "In our tests on 74 crystals, none a known magnet or with a U, 83 quadrupole couplings lay typically 10% from the measured ones, but small ones can be far off, and in four salts with nearly degenerate d orbitals Fe's Mössbauer splittings were mostly 1.6 to 3 times too large."}, "notes": ["The gradients are for atoms at rest. Vzz is the tensor's principal value of largest size. A coupling is the size of eQVzz/h, for the isotope's tabulated quadrupole moment Q (Stone, IAEA, INDC(NDS)-0833, 2021). A site's number counts its element's sites in the structure's order.", "The gradients are those of the magnetic state, whose order, uneven filling of the orbitals or slight distortion can give a site a gradient or an asymmetry that the structure's symmetry forbids. Where it makes a site's atoms differ, the largest is given. An NQR line leaves out the hyperfine field of that order, which would split it.", "The remaining notes are on the crystal's structure and ground state.", "In our tests on five chlorides and bromides, the gap in r²SCAN with a U was up to 1.5 eV too narrow. We have tested no fluoride, whose gap may be several eV too narrow.", "r²SCAN+U can choose the wrong magnetic order, or give one to a crystal that really has none.", "Where Cu is beyond divalent, the gap and the moments can be false: r²SCAN with a U gave both to LaCuO₃, whose films are paramagnetic metals (Wang et al., arXiv:2504.07369, 2025)."], "values": {"sites": {"Cu": {"Vzz_1e21_V_per_m2": 0.013, "asymmetry": 0.0, "Vzz_axis": "along c", "isotope": "63Cu", "quadrupole_coupling_size_MHz": 0.07, "highest_NQR_line_MHz": 0.035}, "Fe": {"Vzz_1e21_V_per_m2": -0.098, "asymmetry": 0.0}, "F1": {"Vzz_1e21_V_per_m2": 24.5, "asymmetry": 0.0}, "F2": {"Vzz_1e21_V_per_m2": 19.4, "asymmetry": 0.0}}}, "structure": {"cell": {"a": 5.326, "c": 6.52}, "sites": [["Cu", "2d", "1/3", "2/3", 0.3366], ["Fe", "1a", 0, 0, 0], ["F", "3f", 0.5, 0, 0.5], ["F", "6i", 0.1681, 0.8319, 0.1684]], "relaxed_in": "r²SCAN+U (U = 3 eV on Cu and 2.5 eV on Fe)", "starting_structure": "a calculated one, made by putting other elements into a structure from the Materials Project or the Crystallography Open Database and relaxing it with the learned potential PET-OMat"}, "ground_state": {"method": "r²SCAN+U", "program": "dft", "energy_above_hull_meV_per_atom": 32, "magnetic_order": "antiferromagnetic"}, "notes_on_the_results": {"notes": ["By Löwdin's projections, Cu's d orbitals hold 8.74 electrons, and dxy + dx²−y² − (dxz + dyz)/2 − dz² is 0.00, with z along the axis of Vzz. These counts move charge from anions to cations, so they compare only between sites with like neighbours, and to about 0.03 electron. A positive imbalance makes Vzz more positive, but uneven p orbitals, which aren't counted, often outweigh it."]}, "run_times": {"this_property": ["r²SCAN+U single point with electric field gradients (24 atoms, 144 k-points, spin-polarised): 17 s on 16 vCPUs (AMD EPYC).", "r²SCAN+U single point (24 atoms, 144 k-points, spin-polarised): 18 s on 16 vCPUs (AMD EPYC).", "Together these used 9.3 vCPU-minutes."]}}